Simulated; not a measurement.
{"material": "amorphous Ni₅₇Ta₄₃", "nominal_atomic_percent": {"Ni": 57.0, "Ta": 43.0}, "how_its_cells_were_made": "The learned potential PET-MAD-S 1.6 cooled 6 melts of about 100 atoms (starting temperature 2200 to 2400 K) at 17 to 19 K/ps, with its pressure corrected to DFT's, to 45% of their starting temperature, and then to 300 K in a few ps. VASP, in r²SCAN at one k-point, without spin, then relaxed each glass's atoms and volume at 0 K. So fast a quench leaves more disorder than a real glass has, and the composition may really crystallise or unmix.", "cell": "Number 3 of 6. One cell's values scatter about the glass's.", "atoms_in_the_cell": {"Ni": 56, "Ta": 42}, "structure": {"method": "A learned potential's quench, relaxed in r²SCAN by VASP.", "cubic_cell_side_angstrom": 11.055, "positions_angstrom": {"Ni": [[4.06, 3.46, 3.71], [3.71, 7.76, 3.11], [5.57, 1.85, 10.75], [7.5, 4.49, 7.57], [4.37, 4.06, 0.27], [4.05, 9.23, 9.46], [6.13, 2.47, 8.38], [5.03, 9.85, 2.86], [8.93, 0.27, 2.6], [3.84, 0.16, 11.02], [1.8, 8.38, 9.98], [0.51, 2.08, 4.81], [4.24, 8.89, 0.72], [3.08, 6.85, 8.51], [10.18, 0.67, 8.97], [0.54, 10.63, 7.39], [8.62, 4.22, 2.5], [4.2, 7.55, 6.28], [6.57, 8.38, 10.54], [6.5, 2.8, 3.86], [3.6, 5.34, 6.51], [9.08, 3.5, 0.13], [4.73, 9.84, 6.93], [7.04, 6.17, 9.1], [1.54, 6.02, 3.26], [5.86, 0.87, 6.67], [7.3, 6.94, 4.36], [9.88, 1.53, 6.57], [3.7, 5.53, 2.0], [2.41, 1.6, 3.3], [1.38, 8.59, 3.54], [1.63, 1.22, 0.96], [6.07, 6.06, 6.46], [0.55, 9.55, 0.93], [6.59, 0.5, 3.18], [3.32, 3.19, 7.6], [7.22, 9.45, 7.28], [7.59, 9.33, 3.07], [7.87, 1.39, 10.23], [8.64, 8.74, 5.29], [10.17, 10.87, 5.05], [10.89, 7.44, 2.06], [10.6, 2.46, 1.88], [7.64, 2.48, 6.21], [2.88, 1.99, 5.59], [9.51, 9.6, 7.47], [10.85, 7.22, 10.73], [8.62, 6.89, 2.56], [10.66, 9.42, 9.67], [3.4, 9.31, 4.83], [10.87, 4.16, 3.69], [8.26, 10.12, 9.66], [8.82, 7.82, 9.24], [0.35, 0.32, 2.89], [7.97, 0.63, 7.82], [0.02, 8.7, 5.76]], "Ta": [[4.82, 5.85, 4.29], [0.97, 2.06, 7.55], [8.93, 2.79, 8.5], [9.95, 5.3, 9.31], [6.53, 10.48, 0.86], [9.97, 0.45, 0.37], [6.18, 4.71, 2.05], [10.07, 9.24, 3.32], [5.28, 3.35, 6.05], [2.7, 10.29, 2.22], [1.92, 7.06, 5.56], [4.83, 4.89, 8.59], [4.77, 6.53, 10.81], [5.94, 8.76, 5.04], [7.8, 4.72, 4.91], [6.06, 7.59, 2.06], [7.75, 0.06, 5.36], [2.02, 3.64, 1.78], [9.23, 2.25, 4.12], [4.5, 1.79, 1.87], [1.55, 10.98, 9.84], [8.45, 6.86, 6.94], [1.97, 4.17, 5.01], [0.32, 2.91, 10.39], [3.1, 2.5, 10.03], [4.59, 0.61, 4.59], [1.61, 10.87, 5.14], [5.9, 10.96, 9.12], [0.14, 7.45, 8.02], [10.2, 4.23, 6.35], [10.31, 6.48, 4.49], [1.43, 4.87, 7.84], [1.9, 5.33, 10.45], [3.38, 0.69, 7.77], [2.41, 9.09, 7.52], [6.8, 3.95, 10.36], [2.14, 7.41, 1.19], [8.97, 8.82, 0.64], [7.58, 2.11, 1.57], [10.69, 5.11, 1.31], [5.67, 7.91, 8.21], [8.06, 6.25, 0.3]]}}, "density": {"method": "The volume that VASP's r²SCAN gave after the learned potential's quench.", "known_error": "Against 31 measured amorphous metals it was 3% high on average, and its root-mean-square error in a change was 9%.", "g_per_cm3": 13.4}, "resistivity": {"method": "Calculated by the Kubo–Greenwood formula, in r²SCAN without spin, by our plane-wave PAW DFT code, at 500 eV on a shifted 3×3×3 mesh. The formula's delta function is broadened to a half-width of 0.1 eV at 1/e of its height. The conductivity is averaged over the axes. The structure is VASP's relaxed one, with no thermal motion, so the temperature enters only by the Fermi function. Spin–orbit coupling, localisation beyond the cell, and a real sample's impurities, voids and surfaces are left out.", "known_error": "It narrowly missed our bar on 93 measured amorphous metals with under 40% of Mn, Fe and Co. It was about 10% low on average, and the root-mean-square error of the logarithm was 26% (32% among films), against 53% for one constant. By a split made afterwards, the 71 that are based on transition metals give 21% against 28%, with 83% of clearly different pairs in the right order, where our bar is 85%. All ten that measure over 300 µΩ cm came out at 0.4 to 0.7 of that. Only one of the 93 held nitrogen, and none was a boride or phosphide of an early transition metal.", "at_300_k_microohm_cm": 160.0, "at_other_broadenings_microohm_cm": {"0.05 eV": 171.0, "0.2 eV": 160.0, "0.4 eV": 158.0}, "notes_on_the_results": {"cautions": ["Among the checked alloys that were calculated at 100 to 200 µΩ cm, one constant did as well as this method (22%), so a small difference from another such alloy may not be real."]}}, "density_of_states": {"method": "Our sums over the same levels, in r²SCAN without spin, by our plane-wave PAW DFT code, each broadened by exp(−x²/s²) with s = 0.15 eV, and counting both spins.", "known_error": "It wasn't checked against measurements. A measured Sommerfeld coefficient is larger than the bare one, by the electrons' coupling to vibrations and spins.", "at_the_fermi_level_per_ev_and_atom": 0.82}, "run_times": ["r²SCAN ground state and Kubo–Greenwood sums in our DFT code (98 atoms): 297 s on 16 vCPUs (AMD EPYC)."]}